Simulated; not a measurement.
{"formula": "CaSi2O5", "space_group": "P-1", "property": "point defect", "of": {"defect": "Li on Ca's site", "site": ["Ca", "2i", 0.113, 0.5291, 0.2134]}, "method": {"name": "HSE06 supercell at one k-point, with the atoms held where r²SCAN left them after a search in PBEsol, and corrected for its size", "program": "VASP 6.6.1, with our DFT code for the band gap and the permittivities, and pydefect 0.10.1 for the correction", "known_error": "Only two deep acceptors' levels were checked, which were 0.06 and 0.13 eV deeper than measured; it binds localised holes less deeply than our study in r²SCAN, by up to 2 eV in the widest gaps."}, "notes": ["Charges from +1 to −1 were calculated, in a supercell of 128 atoms whose images lie 10.4 Å apart. There, at one mean-value k-point, away from Γ, VASP relaxed eleven defect structures with PBEsol, and then, with r²SCAN, the best at each charge that the defect held. A relaxation stops, often at its first step in the second functional, once it is predicted to gain under 4 meV more in the first or 8 meV in the second, and that gain is counted. One that runs out of steps may have up to 50 meV left. The size correction (after Kumagai and Oba) uses a static permittivity of 8.5 to 10.2 by axis. Of two sites it is on the one that is lowest at a charge of −1, by 0.04 eV in PBEsol. Its other charges were started only there, and on another site its levels may differ.", "Only the nearest neighbours are listed, so longer bonds may be left out.", "The remaining notes are on the crystal's structure and ground state.", "The measured crystal that matches it was made under high pressure, and may be only metastable at normal pressure.", "The gap in r²SCAN is typically 20 to 30% too narrow, by our tests."], "caution": "Some of these results are doubtful; see the notes after them.", "values": {"host_band_gap_eV": 6.94, "stable_charges": [0, -1], "further_charges_may_be_stable": true, "transition_levels": [{"charges": "0/-1", "above_valence_band_eV": 0.83, "below_conduction_band_eV": 6.1}]}, "structure": {"cell": {"a": 6.52, "b": 7.243, "c": 7.55, "alpha": 69.52, "beta": 81.62, "gamma": 84.79}, "sites": [["Ca", "2i", 0.113, 0.5291, 0.2134], ["Ca", "2i", 0.318, 0.9587, 0.3202], ["Si", "1a", 0, 0, 0], ["Si", "1h", 0.5, 0.5, 0.5], ["Si", "2i", 0.1581, 0.1841, 0.5785], ["Si", "2i", 0.3, 0.7468, 0.778], ["Si", "2i", 0.3739, 0.3015, 0.93], ["O", "2i", 0.025, 0.8477, 0.2417], ["O", "2i", 0.0696, 0.199, 0.387], ["O", "2i", 0.1204, 0.8054, 0.9339], ["O", "2i", 0.2167, 0.496, 0.9002], ["O", "2i", 0.2496, 0.3998, 0.5386], ["O", "2i", 0.2537, 0.1002, 0.9853], ["O", "2i", 0.3263, 0.9985, 0.6338], ["O", "2i", 0.3846, 0.6893, 0.5809], ["O", "2i", 0.4499, 0.6573, 0.2554], ["O", "2i", 0.4779, 0.2761, 0.1231]], "relaxed_in": "r²SCAN", "starting_structure": "a measured one from the Crystallography Open Database"}, "ground_state": {"method": "r²SCAN", "program": "our DFT code", "energy_above_hull_meV_per_atom": 62, "magnetic_order": "none"}, "notes_on_the_results": {"notes": ["VASP then ran HSE06 on two of the defect's structures and on the perfect cell, with the atoms held. Those are the states that were stable in r²SCAN or might become so, and the hybrid hasn't tested any other charge. The valence-band top is the perfect cell's highest level, moved by r²SCAN's step from its k-point to the true top, and the gap of 6.9 eV is HSE06's by our DFT code.", "As the Fermi level rises through the gap, the defect's charge goes from 0 to −1. (0/−1) lies 0.83 eV above the valence-band top and 6.10 eV below the conduction-band bottom. No positive state was found to be stable in the gap (but no starting structure put a second hole into the first one's distortion).", "Counting from the valence-band top, the study from r²SCAN's energies, in the same gap, has (0/−1) at 1.58 eV. That study's energy at a charge of 0 isn't plain r²SCAN's, whose self-interaction tends to spread a carrier. The trapped hole's energy is taken from its orbital, as calculated in the same structure without that carrier.", "At a charge of −1, it has 5 O at 2.08 to 2.54 Å, where Ca had 7 O at 2.31 to 2.56 Å (of which 2 O are now 3.02 to 3.16 Å away), and lies 0.5 Å off the site. At a charge of 0, with one unpaired electron and 66% of the atoms' spin on one O, it has 5 O at 1.93 to 2.49 Å, where Ca had 7 O at 2.31 to 2.56 Å (of which 2 O are now 3.06 to 3.20 Å away), and lies 0.6 Å off the site.", "With self-interaction taken out, the study in r²SCAN traps a hole 1.58 eV from the valence-band top, at a charge of 0. Methods can differ by half an eV or more on such a carrier, even on one structure.", "HSE06 often makes so wide a gap too narrow, by a few tenths of an eV or, in the widest, by over 2 eV, so levels may lie further from one edge or both than is given, and one just inside the true gap may be missed.", "Another form of this crystal is 1 meV per atom lower, so this one may be unstable to a distortion that this supercell can't hold."]}, "run_times": {"this_property": ["Our DFT code, r²SCAN single point (32 atoms, 36 k-points): 7 s on 16 vCPUs (AMD EPYC).", "Our DFT code, HSE06 single point with band energies (32 atoms, 18 k-points, bands at 2 k-points): 1.8 min on 16 vCPUs (AMD EPYC).", "Our DFT code, r²SCAN single point with band energies (32 atoms, 60 k-points, bands at 4 k-points): 11 s on 16 vCPUs (AMD EPYC).", "Our DFT code, r²SCAN DFPT Γ-point phonons, permittivity and Born charges with their ground state (32 atoms, 36 k-points, further k-points of its own for the field's response): 86 s on 16 vCPUs (AMD EPYC).", "pydefect, finite-size charge corrections, 22 runs: 2 to 5 s each on 4 vCPUs, summing to 60 s.", "Its runs, timed or not, include those on the perfect crystal, and the semilocal search for the defect's structures."]}}